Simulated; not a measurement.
{"formula": "RbTlFe2I8", "space_group": "C2/m", "property": "magnetic ordering temperature, exchange couplings and magnons", "method": {"name": "r²SCAN+U+rVV10 (U = 2.5 eV on Fe) fit to collinear orders' energies, with a classical Monte Carlo", "program": "The DFT code and UppASD 6.0.2", "known_error": "On oxides and fluorides with a U it was mostly too low, and came within a quarter of the measured ordering temperature for 7 of 9 in our first test but only 1 of 11 in a second, where it gave 0.1 to 2 times the measured one, and it was far too high for a ferromagnetic iodide."}, "notes": ["These values belong to the calculated collinear order, which may well not be the real one, and another order would have others.", "The couplings are from the energies of collinear orders, with the relaxed crystal held. 14 runs were made, in cells of up to 48 atoms. The k-meshes have 9 to 12 points.", "The Curie–Weiss temperature is much rougher than an ordering temperature, and can have the wrong sign where couplings compete.", "With the same couplings, quantum spins S would have mean-field and Curie–Weiss temperatures (S + 1)/S times as large as these classical ones.", "With a U the couplings and magnons may still be too strong. Classical spins order too low, which can hide that in the temperature.", "The values leave out spin–orbit coupling.", "The remaining notes are on the crystal's structure and ground state.", "In our tests on five chlorides and bromides, the gap in r²SCAN with a U was up to 1.5 eV too narrow.", "With spin–orbit coupling a gap in r²SCAN+U+rVV10 is usually too narrow, so it needn't be nearer the real one than the gap without.", "r²SCAN+U+rVV10 can choose the wrong magnetic order, or give one to a crystal that really has none."], "caution": "Some of these results are doubtful; see the notes after them.", "values": {"neel_temperature_K": null}, "structure": {"cell": {"a": 12.76, "b": 9.552, "c": 8.932, "beta": 108.16}, "sites": [["Rb", "2a", 0, 0, 0], ["Tl", "2c", 0, 0, 0.5], ["Fe", "4i", 0.3697, 0, 0.1968], ["I", "4i", 0.2457, 0, 0.3741], ["I", "4i", 0.2628, 0, 0.9044], ["I", "8j", 0.003, 0.2908, 0.2637]], "relaxed_in": "r²SCAN+U+rVV10 (U = 2.5 eV on Fe)", "starting_structure": "a calculated one from the Alexandria database"}, "ground_state": {"method": "r²SCAN+U+rVV10", "program": "dft", "energy_above_hull_meV_per_atom": 101, "magnetic_order": "antiferromagnetic"}, "notes_on_the_results": {"notes": ["The fit is too poor for any of the figures below to be given as a value. Such a misfit comes from couplings of more than two spins, from orbitals that are filled differently in different orders, or from longer couplings than could be fitted.", "They are fitted to E = −Σ J e·e over pairs of unit vectors, so a positive J favours parallel spins. There are 7 couplings, out to 9.0 Å, which take in those of longer bonds. Of the couplings, 3 are too small to tell from none, and taken as none. The fit misses the energies by 1.7 meV per spin, where those energies span 24 meV per spin. The spins are Fe 5.0 μB, by the orders' net moments.", "The chief couplings in meV, each with the first atom's number of such neighbours and how their spins lie: Fe–Fe −4.12 (1 at 5.40 Å, opposed), −3.42 (1 at 5.54 Å, opposed), −3.26 (4 at 7.97 Å, opposed), −1.80 (2 at 8.93 Å, parallel).", "All of one atom's couplings add up to: Fe +17.0 meV. In such a sum each counts as positive where it favours this order. In the model, parallel spins lie 21 meV per spin above this order, with the structure held.", "Cooled in UppASD, the model ends in a spiral or canted state, 0.84 meV per spin below this order. That gain is 9.0% of the cooled state's energy. In that state the Fe–Fe pairs at 5.54 Å that are opposed in this order have a mean cosine of −0.36, and the Fe–Fe pairs at 8.93 Å that are parallel in this order have a mean cosine of −0.50. The gain is under twice what the fit misses its own energies by, so it doesn't show which state is really lower.", "In a classical Monte Carlo (UppASD) the cooled state orders at 46 K, against 72 K in mean field. That state isn't the collinear order that was calculated. The Curie–Weiss temperature is −94 K for these classical spins.", "The remaining notes are on the crystal's structure and ground state.", "The crystal's relaxation began in space group P-3m1 with 12 atoms in the primitive cell, and didn't keep that symmetry.", "The ground state's band edges weren't searched for again with spin–orbit coupling, so its gap with that may be too wide."]}, "run_times": {"this_property": ["r²SCAN+U+rVV10 single point, 14 runs (spin-polarised): from 8 s (24 atoms, 12 k-points) to 1.7 min (48 atoms, 9 k-points) on 16 vCPUs, summing to 11 min.", "UppASD, classical Heisenberg Monte Carlo temperature scan with the model's ground state (4 spins and 16 couplings per cell, supercells of some thousands of spins): 29 s on 16 vCPUs (AMD EPYC).", "Together these used 3.1 vCPU-hours."]}}